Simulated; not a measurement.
{"formula": "Sr5Ga2As6", "space_group": "Pbam", "property": "orbital make-up of the electronic states", "method": {"name": "r²SCAN+rVV10, with Löwdin's projections of the states", "program": "our DFT code", "known_error": "In our tests on 61 crystals, our DFT code and VASP agreed within 0.05 eV on a centre and 1 point on a share nine times in ten, but another choice of orbitals often changes a share by 10 to 60% of itself, and typically moves a centre by 0.1 eV, or by 0.3 for an early metal's d and 0.7 for a metal's p."}, "notes": ["Our DFT code projects the states on free atoms' orbitals, made orthogonal by Löwdin's method, and our own script averages over energy, so counts and shares are approximate.", "A shell's centre is the mean energy of the middle 80% of its filled states, over all its element's atoms, and its marks are the means around their 10% and 90% points. Its count includes its share of the bonds, so a formally empty shell has one too.", "Energies are from the valence-band top, and states are counted down to −17 eV. A shell may have gaps between its marks, so its centre is a mean and needn't be a level. Weight in a distant band can pull a mark far out, and the centre too.", "The shares of the highest filled and the lowest empty state are means over any states that are degenerate with them. Those within 0.3 eV can differ, since a flatter band nearby can outweigh that state.", "The rest of the states lies in shells that aren't named, such as most elements' outer s, or in no orbital, as between the atoms. Most metals' empty p shells aren't projected on, so their neighbours' counts and shares take in part of that weight.", "The empty d shell of Sr is projected on for the shares, and not for the counts.", "The d shell of Sr is wide enough to take in part of the neighbours' states, so its weight in the filled states can be too high."], "caution": "The crystal's structure or ground state is in some doubt; see the notes after the results.", "structure": {"cell": {"a": 11.981, "b": 13.714, "c": 4.259}, "sites": [["Sr", "2a", 0, 0, 0], ["Sr", "4g", 0.0861, 0.2545, 0], ["Sr", "4g", 0.1734, 0.5158, 0], ["Ga", "4h", 0.177, 0.7106, 0.5], ["As", "4g", 0.1622, 0.8121, 0], ["As", "4h", 0.0113, 0.4094, 0.5], ["As", "4h", 0.1587, 0.1, 0.5]], "relaxed_in": "r²SCAN+rVV10", "starting_structure": "a calculated one from the Alexandria database"}, "values": {"filled_shells": {"Ga 4s": {"electrons_per_atom": 1.1, "centre_eV": -7.06, "lower_mark_eV": -11.2, "upper_mark_eV": -4.9}, "Ga 4p": {"electrons_per_atom": 2.0, "centre_eV": null, "lower_mark_eV": null, "upper_mark_eV": -1.9}, "As 4s": {"electrons_per_atom": 1.7, "centre_eV": -10.41, "lower_mark_eV": -11.9, "upper_mark_eV": -7.1}, "As 4p": {"electrons_per_atom": 4.3, "centre_eV": -2.19, "lower_mark_eV": -4.5, "upper_mark_eV": -1.0}}, "shares_within_0.3_eV_of_the_valence_band_top_percent": {"As 4p": 82, "Sr 4d": 16, "the rest": 2}, "shares_within_0.3_eV_of_the_conduction_band_bottom_percent": {"As 4p": 32, "Sr 4d": 28, "Ga 4s": 16, "As 4s": 9, "Ga 4p": 8, "the rest": 6}, "shares_of_the_highest_filled_state_percent": {"As 4p": 88, "Sr 4d": 10, "the rest": 2}, "shares_of_the_lowest_empty_state_percent": {"Sr 4d": 31, "As 4p": 27, "Ga 4s": 16, "As 4s": 12, "Ga 4p": 8, "the rest": 6}}, "ground_state": {"method": "r²SCAN+rVV10", "program": "our DFT code", "energy_above_hull_meV_per_atom": 4, "magnetic_order": "none"}, "notes_on_the_results": {"notes": ["Part of Ga 4p lies far down, among the s bands, which pull its lower mark down to −10.5 eV, and can pull its centre too, which comes out at −4.50 eV, so neither is given as a value.", "The remaining notes are on the crystal's structure and ground state.", "In r²SCAN+rVV10, a gap as narrow as this crystal's is often half the real one, or less."]}, "run_times": {"this_property": ["Our DFT code, r²SCAN+rVV10 single point with density of states, 2 runs (26 atoms, 63 k-points, 260-point k-mesh for the density of states): 75 s to 3.2 min each on 16 vCPUs.", "Of these, the runs added for the analysis of the shells (methods run: r²SCAN+rVV10) used 51 vCPU-minutes.", "Of these, the runs added for the analysis of the band edges (methods run: r²SCAN+rVV10) used 20 vCPU-minutes.", "A calculation may also rest on runs that weren't added for it."]}}